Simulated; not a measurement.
{"formula": "Rh2FeSb", "space_group": "I4/mmm", "property": "surface energy and work function", "of": {"face": "(1 0 1)", "termination": "half a plane of Sb, with Rh at 0.88 Å beneath it as cut"}, "method": {"name": "r²SCAN on a slab", "program": "dft", "known_error": "In our r²SCAN tests on four faces of Fe and Ni, work functions were 0.25 to 1.0 eV too low, and Fe's mean surface energy matched measurement; other magnets' are untested."}, "notes": ["The slab was started in the crystal's magnetic order, and no other was tried at the face.", "The surface stress is rough: in our test on one face of a metal, it went from 0.8 to 1.9 N/m with the mesh and the thickness.", "The moments are sizes, for each element's outermost atoms, however deep those lie. Each is within a sphere whose radius is about 0.4 of its atom's shortest bond, so a change in that bond at the face changes the value by that alone.", "The cut leaves half of one plane on each side, and a face that ends in a whole plane can have very different values.", "The cut breaks 23.7 Rh–Sb (2.72 Å), 11.9 Fe–Sb (2.85 Å), 11.9 Rh–Fe (2.72 Å) and 11.9 Rh–Rh (2.85 Å) bonds per nm², for the two new faces together.", "The slab is bare and stoichiometric. A learned potential (PET-OMat) chose its cut and starting positions, from which r²SCAN relaxed it. A reconstruction may have been missed, and no other thickness was tried.", "The values leave out spin–orbit coupling.", "The remaining notes are on the crystal's structure and ground state.", "r²SCAN puts the magnetic metals Cr, Fe and Co too low in energy beside many of their compounds, so one that has been made can seem unstable, most of all where that element is among its competing phases.", "r²SCAN can give a metal moments that are too large, or that the real one lacks, and can choose the wrong order."], "structure": {"cell": {"a": 4.029, "c": 7.327}, "sites": [["Rh", "4d", 0, 0.5, 0.25], ["Fe", "2a", 0, 0, 0], ["Sb", "2b", 0, 0, 0.5]], "relaxed_in": "r²SCAN", "starting_structure": "a calculated one from the Materials Cloud three-dimensional crystals database, as copied in the data set Massive Atomic Diversity", "slab": {"atoms": 24, "thickness_A": 10.6, "surface_cell": {"a": 4.64, "b": 7.35, "gamma": 98.9}}}, "values": {"surface_energy_J_per_m2": 1.47, "work_function_eV": 4.73, "tensile_surface_stress_averaged_over_directions_N_per_m": 3.4, "outer_atoms_move_out_from_slab_middle_A": {"Sb": 0.0}, "moment_within_spheres_of_topmost_atoms_μB": {"Fe": 3.37}, "their_moment_within_spheres_in_the_crystal_μB": {"Fe": 3.21}}, "ground_state": {"method": "r²SCAN", "program": "dft", "energy_above_hull_meV_per_atom": 115, "magnetic_order": "ferromagnetic"}, "notes_on_the_results": {"notes": ["Another cut of this face gives 1.55 J/m², as the mean of its two sides.", "Another cut of this face gives 1.47 J/m²."]}, "run_times": {"this_property": ["The learned potential PET-OMat, first guess at the structure, which DFT may not use (4 atoms): 9 s on 4 vCPUs (AMD EPYC).", "The learned potential PET-OMat, screening and relaxations of candidate slabs, 3 runs (at most 96 atoms): from 28 s (1 face) to 86 s (13 faces) on 16 vCPUs (AMD EPYC), summing to 2.4 min.", "r²SCAN relaxation in a fixed cell (20 atoms, 56 k-points, spin-polarised, cell with vacuum, 5 steps): 40 s on 16 vCPUs (AMD EPYC).", "r²SCAN single point (20 atoms, 120 k-points, spin-polarised, cell with vacuum): 3.5 min on 16 vCPUs (Intel Xeon).", "r²SCAN single point (4 atoms, 3,480 k-points, spin-polarised): 63 s on 4 vCPUs (AMD EPYC 9R45).", "r²SCAN relaxation in a fixed cell, 4 runs (spin-polarised, cell with vacuum): from 52 s (24 atoms, 49 k-points, 5 steps) to 2.5 min (24 atoms, 40 k-points, 6 steps) on 16 vCPUs (AMD EPYC), summing to 5.7 min.", "r²SCAN single point, 7 runs (spin-polarised): from 44 s (8 atoms, 1,862 k-points) to 1.7 min (24 atoms, 100 k-points, cell with vacuum) on 16 vCPUs (AMD EPYC), summing to 7.9 min.", "r²SCAN single point (4 atoms, 3,724 k-points, spin-polarised): 1.9 min on 4 vCPUs (AMD EPYC).", "Together these used 5.6 vCPU-hours.", "These runs were for 5 cuts of its faces together."]}}